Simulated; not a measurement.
{"formula": "ReAlSi", "space_group": "P4/nmm", "property": "refractive index and optical absorption", "method": {"name": "r²SCAN with spin–orbit coupling, by independent particles, with the shift that would give HSE06's gap without the coupling, and without excitons, local fields or phonons", "program": "dft", "known_error": "In our tests it missed 15 measured gaps of compounds of Tl, Pb or Bi by 0.4 eV on average, mostly too low, and eight refractive indices were 4% too high."}, "notes": ["Each transition is smeared by 0.1 eV, which limits how well an onset is placed.", "The onsets share the error of HSE06's gap. In our tests on 150 semiconductors to which it gave 1 to 4 eV, HSE06 missed the measured gap by 0.3 eV on average, and was up to about 1 eV too narrow in ionic ones.", "The remaining notes are on the crystal's structure and ground state.", "In an intermetallic compound, boride, carbide or silicide of a transition metal, the gap in r²SCAN can be too wide as well as too narrow."], "caution": "Some of these results are doubtful; see the notes after them.", "structure": {"origin_choice": 2, "cell": {"a": 3.174, "c": 8.043}, "sites": [["Re", "2c", 0.25, 0.25, 0.2314], ["Al", "2c", 0.25, 0.25, 0.5896], ["Si", "2c", 0.25, 0.25, 0.9152]], "relaxed_in": "r²SCAN", "starting_structure": "a calculated one from the Open Quantum Materials Database"}, "values": {"refractive_index_at_long_wavelengths": 3.98, "electronic_permittivity": 15.8, "refractive_index_at_589_nm": 4.4, "refractive_index_at_589_nm_by_polarisation": {"across c": 4.24, "along c": 4.72}, "birefringence_at_long_wavelengths": 0.227, "birefringence_at_589_nm": 0.481, "abbe_number": null, "onset_of_direct_absorption_at_1_per_μm_eV": 1.43, "onset_above_band_gap_eV": 0.49, "onset_of_direct_absorption_at_10_per_μm_eV": 2.45, "direct_absorption_at_589_nm_per_μm": 7.3, "efficiency_of_an_ideal_solar_cell_0.5_μm_thick_by_direct_absorption_percent": 18.7}, "ground_state": {"method": "r²SCAN", "program": "dft", "energy_above_hull_meV_per_atom": 0, "magnetic_order": "none"}, "notes_on_the_results": {"notes": ["Every transition is moved up by 0.34 eV, which without the coupling would make the least direct gap 1.64 eV, as in HSE06. The coupling narrows r²SCAN's least direct gap by 0.31 eV, to 1.00 eV, which the shift makes 1.34 eV. It narrows r²SCAN's band gap by 0.08 eV, and the same change turns the 1.02 eV in HSE06 into 0.94 eV.", "Some polarisation reaches 1 per μm at 1.38 eV, and at 1.68 eV all of them do, a spread of 0.30 eV. By axis, it is first reached at 1.38 eV across c and 1.68 eV along c.", "Up to 8 eV, the mean ε₂, smoothed by 0.1 eV, has peaks of 24 at 4.9 eV and 24 at 6.2 eV.", "Light of 589 nm lies above the direct gap, so the index there is the real part of a complex one, which we haven't tested and which can change fast with the wavelength. The mean index rises by 0.3076 from 656 to 486 nm, for an Abbe number of 11.1, which doesn't count, since the crystal absorbs at or near those wavelengths.", "Sunlight (AM1.5G) offers 51.4 mA/cm² above the band gap of 0.94 eV, of which a film 500 nm thick on a mirror, with no reflection at its front, absorbs 31.7 by direct transitions. With only the radiative loss of a perfect absorber with that gap, a film's efficiency would be 18.7%. With so indirect a gap a real film also absorbs with a phonon's help, as silicon does, and could be far more efficient.", "Without the coupling, by the same functional and shift, absorption would reach 1 per μm at 1.65 eV, which is 0.63 eV above its band gap of 1.02 eV; the spread between polarisations would be 0.39 eV; at 589 nm the absorption would be 7.9 per μm and the index 4.42; a film's efficiency would be 15.4%."]}, "run_times": {"this_property": ["r²SCAN single point (6 atoms, 100 k-points): 5 s on 4 vCPUs (Intel Xeon).", "HSE06 single point with band energies (6 atoms, 216 k-points, bands at 5 k-points): 12 s on 16 vCPUs (Intel Xeon).", "r²SCAN+SOC single point with band energies (6 atoms, 196 k-points, with a search for the band edges over many further k-points): 3 s on 16 vCPUs (AMD EPYC).", "r²SCAN+SOC single point with independent-particle optics (6 atoms, 432 k-points, 54,000-point k-mesh for the optics, 102 bands): 6.7 min on 16 vCPUs (AMD EPYC).", "r²SCAN single point with independent-particle optics (6 atoms, 432 k-points, 54,000-point k-mesh for the optics, 51 bands): 57 s on 16 vCPUs (Intel Xeon).", "r²SCAN single point with independent-particle optics (6 atoms, 384 k-points, 192-point k-mesh for the optics, 51 bands, k·p interpolation between the k-points): 33 s on 4 vCPUs (Intel Xeon).", "Together these used 2.2 vCPU-hours."]}}